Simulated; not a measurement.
{"formula": "La3Sn5", "space_group": "Cmcm", "property": "relaxed structure and formation energy", "method": {"name": "r²SCAN", "program": "dft", "known_error": "On alloys and other crystals with few anions or none in our tests, it missed measured formation enthalpies by 0.05 eV per atom and volumes by 1.5% on average. Its competing phases and elements may have used one too. Put on one zero, their energies agreed within 0.13 meV per atom in nine of ten, but about one magnetic run in fifty ended in another state."}, "notes": ["A learned potential took the relaxation's first steps, and DFT finished it. No distortion of lower symmetry was looked for, except any that an order of spins or orbitals brings, so the crystal may be unstable against one.", "The values with spin–orbit coupling rest on a further run, with no atom moved. All the others leave it out.", "The hull is built from a list of measured and predicted phases of these elements, in the same method. Most of those were relaxed by a learned potential and then loosely by DFT, which in a few left the potential's cell as it was.", "The states at the Fermi level are averaged over about 0.1 eV.", "A label such as La1 counts that element's sites, in the structure's order.", "The formation energy is relative to double hcp La and grey Sn.", "A real form can lie above another if it is made at high pressure or temperature. DFT can also misrank two forms, as r²SCAN puts rutile above anatase, and hcp Co above bcc.", "r²SCAN puts grey tin, the reference for Sn, about 0.1 eV per atom too far below white tin, the metal (against the real difference in Mehl et al., arXiv:2010.07168). So a metal's formation energy can be about 0.1 eV too high for each Sn atom, as our fit to measured intermetallics also finds, with a wide scatter. That changes its energy above the hull only where elemental Sn is a competing phase."], "values": {"formation_energy_eV_per_atom": -0.794, "energy_above_hull_meV_per_atom": 7, "cohesive_energy_eV_per_atom": 4.31, "band_gap_eV": 0.0, "states_at_fermi_level_per_eV_per_atom": 0.7, "unenhanced_sommerfeld_coefficient_mJ_per_K2_per_mol_of_atoms": 1.64, "density_g_per_cm3": 7.13, "volume_Å3_per_atom": 29.39, "magnetic_order": "none", "formation_energy_with_spin_orbit_eV_per_atom": -0.796, "band_gap_with_spin_orbit_eV": 0.0, "states_at_fermi_level_with_spin_orbit_per_eV_per_atom": 0.7, "dimensions_of_bonding": 3, "is_polar": false, "nearest_neighbours_Å": {"Sn–Sn": 3.04, "La–Sn": 3.22}, "neighbours": {"La1": "9 Sn at 3.22 to 3.69 Å", "La2": "10 Sn at 3.36 to 3.59 Å", "Sn1": "4 Sn (2 at 3.04 and 2 at 3.23 Å) and 5 La (1 at 3.29 and 4 at 3.42 Å)", "Sn2": "4 Sn (2 at 3.06, 1 at 3.21 and 1 at 3.23 Å) and 6 La at 3.22 to 3.51 Å", "Sn3": "3 Sn (1 at 3.04 and 2 at 3.06 Å) and 6 La at 3.30 to 3.69 Å"}, "lowest_mixture_of_other_formulas": [{"formula": "La2Sn3", "space_group": "P-1", "share_of_atoms": 0.75, "formation_energy_eV_per_atom": -0.837, "structure_is_from": "the Materials Project"}, {"formula": "La3Sn7", "space_group": "Cmmm", "share_of_atoms": 0.25, "formation_energy_eV_per_atom": -0.666, "structure_is_from": "the Materials Project"}], "energy_above_that_mixture_meV_per_atom": 0}, "measured": ["Measured: band gap 0 eV (metallic, no gap)."], "structure": {"cell": {"a": 10.471, "b": 8.401, "c": 10.693}, "sites": [["La", "4c", 0, 0.1403, 0.25], ["La", "8e", 0.2983, 0, 0], ["Sn", "4c", 0, 0.5314, 0.25], ["Sn", "8f", 0, 0.1803, 0.5496], ["Sn", "8g", 0.2073, 0.7851, 0.25]], "relaxed_in": "r²SCAN", "before_relaxation": {"source": "a calculated one from the Materials Project", "space_group": "Cmcm", "cell": {"a": 10.469, "b": 8.401, "c": 10.686}, "sites": [["La", "4c", 0, 0.1395, 0.25], ["La", "8e", 0.298, 0, 0], ["Sn", "4c", 0, 0.5309, 0.25], ["Sn", "8f", 0, 0.1794, 0.5499], ["Sn", "8g", 0.2078, 0.7833, 0.25]]}}, "notes_on_the_results": {"notes": ["The crystal lies 7 meV per atom above another structure of this formula, one built by analogy with a form of La₃Ge₅, in space group Fdd2. That structure has a formation energy of −0.801 eV per atom and 30.6 Å³ per atom, and is listed with 16 atoms in its primitive cell. On its own mesh of k-points, that structure's gap is zero in r²SCAN.", "The relaxed crystal is itself among the listed phases, one from the Materials Project, and the Materials Project or the COD lists a sample in its space group.", "No lower state came from starting with parallel or opposed spins."]}, "run_times": {"relaxation_and_ground_state": ["r²SCAN single point, 2 runs (16 atoms): 21 s (96 k-points, light settings) and 33 s (32 k-points, spin-polarised) on 4 vCPUs (AMD EPYC).", "r²SCAN single point, 9 runs: from 13 s to 29 s (both of those: 16 atoms, 96 k-points, spin-polarised, light settings) on 16 vCPUs (AMD EPYC), summing to 2.8 min.", "r²SCAN relaxation (16 atoms, 96 k-points, 5 steps): 19 s on 16 vCPUs (AMD EPYC).", "r²SCAN single point with band energies (16 atoms, 96 k-points, bands at 109 k-points): 30 s on 16 vCPUs (AMD EPYC).", "r²SCAN single point with density of states (16 atoms, 63 k-points, 504-point k-mesh for the density of states): 20 s on 16 vCPUs (AMD EPYC).", "r²SCAN+SOC single point with density of states (16 atoms, 63 k-points, 504-point k-mesh for the density of states): 75 s on 16 vCPUs (AMD EPYC).", "Together these used 87 vCPU-minutes."]}}